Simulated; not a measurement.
{"formula": "V4Mo3Fe", "space_group": "P4/mmm", "property": "Bader charges", "method": {"name": "r²SCAN, with Bader's analysis of the density", "program": "our DFT code", "known_error": "In our tests on over 100 crystals, our DFT code's and VASP's mean charges of an element differed by 0.01 e in the median, and by about 0.3 e at most, in perchlorates, where our DFT code's match a calculation with all the electrons."}, "notes": ["Sites are numbered by element in the order of the structure's list, and are given only where an element's atoms differ by 0.05 e or more.", "A Bader charge is not an oxidation state: in a salt it's usually smaller, and in an alloy it also counts how the atoms share the space.", "Our own script averages the atoms' charges, and gives any maximum of the density on a bond between two like atoms of a non-metal or metalloid to those atoms.", "Electrons between the atoms, as in an electride, count as an atom's unless the density has a maximum there.", "The remaining notes are on the crystal's structure and ground state.", "r²SCAN puts the magnetic metals Cr, Fe and Co too low in energy beside many of their compounds, so one that has been made can seem unstable, most of all where that element is among its competing phases.", "r²SCAN can give a metal moments that are too large, or that the real one lacks, and can choose the wrong order."], "caution": "The crystal's structure or ground state is in some doubt; see the notes after the results.", "values": {"mean_charges_e": {"V": 0.68, "Mo": -0.66, "Fe": -0.74}, "charges_of_unlike_sites_e": {"V1": 0.65, "V2": 0.7}, "mean_basin_volumes_Å3": {"V": 10.8, "Mo": 17.7, "Fe": 15.2}}, "structure": {"cell": {"a": 3.042, "c": 12.054}, "sites": [["V", "2g", 0, 0, 0.1278], ["V", "2g", 0, 0, 0.3798], ["Mo", "1c", 0.5, 0.5, 0], ["Mo", "2h", 0.5, 0.5, 0.2552], ["Fe", "1d", 0.5, 0.5, 0.5]], "relaxed_in": "r²SCAN", "starting_structure": "a calculated one from the Alexandria database"}, "ground_state": {"method": "r²SCAN", "program": "our DFT code", "energy_above_hull_meV_per_atom": 23, "magnetic_order": "antiferromagnetic", "kind_of_order_is_decided_in_this_method": false}, "notes_on_the_results": {"notes": ["The remaining notes are on the crystal's structure and ground state.", "The magnetic order is undecided, since the lowest states are too close to rank with confidence."]}, "run_times": {"this_property": ["Our DFT code, r²SCAN single point with Bader charges (16 atoms, 392 k-points, spin-polarised): 60 s on 16 vCPUs (AMD EPYC)."]}}